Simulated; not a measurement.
{"formula": "TaB", "space_group": "Cmcm", "property": "a calculation that gave no result", "of": {"calculation": "a core-hole calculation", "settings": {"element": "Ta"}}, "method": {"name": "a core-hole calculation, for the crystal as relaxed in r²SCAN", "program": "VASP 6.6.1"}, "structure": {"cell": {"a": 3.279, "b": 8.683, "c": 3.155}, "sites": [["Ta", "4c", 0, 0.1455, 0.25], ["B", "4c", 0, 0.44, 0.25]], "relaxed_in": "r²SCAN", "starting_structure": "a measured one from the Crystallography Open Database"}, "ground_state": {"method": "r²SCAN", "program": "our DFT code", "energy_above_hull_meV_per_atom": 0, "magnetic_order": "none"}, "notes_on_the_results": {"notes": ["The electrons did not reach self-consistency."]}, "run_times": {"this_calculation": ["VASP, r²SCAN ground state with its core levels (4 atoms, 4,480 k-points): 37 s on 16 vCPUs (AMD EPYC).", "VASP, r²SCAN ΔSCF core-level binding energy from a ground state and a core-hole run, with its SCF unconverged (48 atoms, 48 k-points): 1.9 h on 16 vCPUs (AMD EPYC).", "Together these used 30 vCPU-hours."]}}